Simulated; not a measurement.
{"formula": "Zr6Ti12O", "space_group": "R-3m", "property": "optical response and colour of a metal", "method": {"name": "r²SCAN", "program": "dft", "known_error": "In our tests on 21 metals, its reflectance near 633 nm missed the measured one by 4 percentage points in the median, but by 19 to 28 in copper, TiN and AuAl₂, and in an earlier test by 38 in VN."}, "notes": ["The spectrum is that of independent particles, without local fields or spin–orbit coupling. The free electrons' damping isn't calculated, but taken as 0.1 eV. The transitions between bands are smeared by 0.1 eV, and their lifetimes, which would smooth peaks and dips, are left out.", "A reflectance is a flat surface's at normal incidence, and the colour is that of its mirror reflection in daylight. They and ε are means over polarisations. The film is free-standing and has that mean ε, and the sunlight is AM1.5G. The sphere is far smaller than the wavelength, and a value for a range is a mean over photon energy.", "The lowest plasmon is taken as the first energy at which ε₁ rises through zero with an ε₂ under 2, or under 5 if that zero is sharp. The strongest peak of energy loss can lie far higher. Over 8 eV ε₁ often grazes zero, so the plasmon can be many eV wide, and another zero could have counted. Its energy hasn't been tested against measurement."], "structure": {"cell": {"a": 9.167, "c": 14.499}, "sites": [["Zr", "18h", 0.1135, 0.8865, 0.7475], ["Ti", "18h", 0.1074, 0.8926, 0.0832], ["Ti", "18h", 0.1105, 0.8895, 0.4228], ["O", "3a", 0, 0, 0]], "relaxed_in": "r²SCAN", "starting_structure": "a calculated one from the Alexandria database"}, "values": {"unscreened_plasma_energy_of_free_electrons_eV": 2.52, "least_unscreened_plasma_energy_over_polarisations_eV": 2.37, "polarisation_of_plasmon_and_onset": "along c", "lowest_plasmon_eV": 9.29, "interband_onset_eV": null, "reflectance_percent": {"450 nm": 57, "550 nm": 60, "633 nm": 61, "650 nm": 60}, "permittivity_at_633_nm": {"ε1": -0.92, "ε2": 29}, "interband_ε2": {"0.5 eV": 67, "0.75 eV": 56, "1 eV": 44, "1.25 eV": 40, "1.5 eV": 33, "2 eV": 29, "3 eV": 17, "5 eV": 7.0}, "plasmonic_quality_−ε1/ε2_at_633_nm": 0.03, "colour_CIELAB": {"L*": 82, "a*": 0, "b*": 2, "C*": 2}, "sunlight_absorbed_by_an_opaque_piece_percent": 39, "daylight_through_a_10_nm_film_percent": 17, "width_of_hyperbolic_range_eV": 0.0, "absorption_of_a_small_sphere_in_water_um2_per_um3": {"400 to 700 nm": 13, "700 to 1350 nm": 3.8}, "mean_interband_ε2_from_800_to_2500_nm": 47}, "ground_state": {"method": "r²SCAN", "program": "dft", "energy_above_hull_meV_per_atom": 70, "magnetic_order": "none"}, "notes_on_the_results": {"notes": ["The free electrons' plasma energy is 2.52 eV (2.4 across c and 2.8 along c). The plasmon is given for light polarised along c, where the crystal conducts best. That polarisation's ε₁ first rises through zero at 0.32 eV, but with an ε₂ of 130 that is too damped to count as a plasmon. The lowest zero that is sharp, or has little loss, is the plasmon at 9.29 eV.", "For light polarised along c, the ε₂ of the transitions between bands is already over 1 at 0.3 eV, the lowest energy that is looked at, so no onset is given. A clear window, in which it stays under 1 just above the plasmon, is looked for only where the plasmon lies under 5 eV.", "At 633 nm, by axis, ε is 3.1 + 31i across c and −8.9 + 25i along c. Depending on the polarisation, it reflects 59% across c and 65% along c, a contrast of 6 points.", "The absorption of a small sphere of it in water has no strong, clear peak between 0.5 and 5 eV, but rises to 73 μm² per μm³ by 5 eV. The sphere's plasmon needs ε₁ near −3.5 and a small ε₂.", "From 1.21 eV to 2.04 eV, ε₁ is negative for one polarisation and positive for another, and that is the widest of several such stretches. But to count as hyperbolic it has to be larger in size than ε₂ in both, and no such range is 0.05 eV wide. Within that stretch it comes nearest at 1.64 eV, where ε is 5.5 + 30i across c and −7.7 + 33i along c."]}, "run_times": {"this_property": ["r²SCAN single point with independent-particle optics (19 atoms, 175 k-points, 307 bands, k·p interpolation between the k-points): 6.0 min on 4 vCPUs (AMD EPYC)."]}}